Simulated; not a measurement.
{"formula": "AgCl", "space_group": "Fm-3m", "property": "the band gap in LAK, TASK, mTASK or HLE17, semilocal stand-ins for a hybrid", "method": {"name": "a meta-GGA made for gaps, starting from the crystal as relaxed in r²SCAN", "program": "VASP 6.6.1", "settings": {"functional": "mTASK"}, "run_in": "mTASK", "in_general": "Each meta-GGA is self-consistent on the ground state's structure and magnetic order, without spin–orbit coupling. In our tests against measured gaps, mean errors for s–p semiconductors and wide-gap insulators were: TASK +0.1 and −0.5 eV, mTASK +0.4 and +0.5, LAK −0.2 and −2.4, HLE17 −0.3 and −1.7, and r²SCAN −0.6 and −2.5. All were low for oxides with empty d shells, and TASK averaged −0.7 in oxides and fluorides. VASP gives the levels, and our own scripts find the band edges. Any check in GPAW calls Libxc through a wrapper of our own for LAK and HLE17, and makes some of its PAW files afresh."}, "structure": {"cell": {"a": 5.545}, "sites": [["Ag", "4a", 0, 0, 0], ["Cl", "4b", 0.5, 0.5, 0.5]], "relaxed_in": "r²SCAN", "starting_structure": "a measured one from the Crystallography Open Database"}, "values": {"band_gap_in_mTASK_in_eV": 2.88, "excess_of_the_least_direct_gap_over_the_band_gap_in_mTASK_in_eV": 2.12}, "notes_on_the_results": {"notes": ["Band gap in mTASK, by VASP, on the structure that r²SCAN gave: 2.88 eV, indirect, from L to Γ. The least direct gap is 5.00 eV, at a point near k = (0.14, 0, 0). Here k is in the reciprocal axes of the conventional cell.", "Band gap in r²SCAN itself, by our DFT code in the ground state: 1.48 eV, indirect, from L to Γ."]}, "run_times": {"this_calculation": ["VASP, mTASK ground state and band-edge search (2 atoms, 6×6×6 k-mesh): 30 s on 16 vCPUs (AMD EPYC)."]}}